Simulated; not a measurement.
{"formula": "Nb2Fe3Zn", "space_group": "P6_3/mmc", "property": "magnetic ground state among collinear orders", "method": {"name": "r²SCAN", "program": "dft", "known_error": "On metals of V to Ni other than oxides and halides in our tests, it told rightly whether a magnet has a net moment or is an antiferromagnet in 82 of 96, made strong magnets' net moments 14% too large on average, and gave moments to 13 of 22 that have no magnetic order. Its competing phases and elements may have used any of our builds. Put on one zero, their energies agreed within 0.13 meV per atom in nine of ten, but about one magnetic run in fifty ended in another state."}, "notes": ["The moments are spins alone, and a site's is that within a sphere whose radius is about 0.4 of its atom's shortest bond.", "r²SCAN puts the magnetic metals Cr, Fe and Co too low in energy beside many of their compounds, so one that has been made can seem unstable, most of all where that element is among its competing phases.", "Plain r²SCAN's moments in the antiferromagnetic metals that we tested were about right where the measured ones are large, but 1 to 2 μB too high where those are about 2 μB or less. Plain r²SCAN also gives moments, small or large, to many metals that have no magnetic order."], "caution": "Some of these results are doubtful; see the notes after them.", "structure": {"cell": {"a": 4.857, "c": 8.087}, "sites": [["Nb", "4f", "1/3", "2/3", 0.0619], ["Fe", "6h", 0.8293, 0.6586, 0.25], ["Zn", "2a", 0, 0, 0]], "relaxed_in": "r²SCAN", "starting_structure": "a calculated one from the Alexandria database"}, "values": {"magnetic_order": "antiferromagnetic", "kind_of_order_is_decided_in_this_method": true, "net_moment_μB_per_formula_unit": 0.0, "site_moments_μB": {"Nb": [0.3, -0.3], "Fe": [2.39, -2.39]}, "list_of_orders": [{"order": "the ground state's order (spins opposed in none of the Fe–Fe pairs at 2.34 Å, none at 2.48 Å and all at 4.30 Å)", "energy_meV_per_magnetic_atom": -51}, {"order": "spins opposed in none of the Fe–Fe pairs at 2.34 Å, none at 2.48 Å and half at 4.30 Å", "energy_meV_per_magnetic_atom": -27}, {"order": "parallel spins on Fe with Nb opposed", "energy_meV_per_magnetic_atom": 0}, {"order": "spins opposed in none of the Fe–Fe pairs at 2.34 Å, 2/3 at 2.48 Å and 2/3 at 4.30 Å", "energy_meV_per_magnetic_atom": 37}]}, "ground_state": {"method": "r²SCAN", "program": "dft", "energy_above_hull_meV_per_atom": 22}, "notes_on_the_results": {"notes": ["By their coarse meshes of k-points, the list's energies can be several meV off.", "Spins are parallel out to 4.21 Å, and opposed in all of the Fe–Fe pairs at 4.29 Å and in none at 4.86 Å. The spins form alternating (001) layers, 4.0 Å apart.", "This is the lowest state found from 20 collinear starts. The list's distances and energies, per Fe, are from rougher runs with fewer k-points, on the structure relaxed from parallel spins. With the two compared states relaxed and with the full k-points, this state lies 57 meV per Fe below the state whose large Fe spins are parallel. The list leaves out further states, from +42 up."]}}